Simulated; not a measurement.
{"formula": "PrAuIn", "space_group": "P-62m", "property": "plasma frequency and Fermi velocity", "method": {"name": "r²SCAN", "program": "Our DFT code and BoltzTraP2 26.3.1", "known_error": "In our tests on 28 metals, its plasma frequencies missed the measured ones by 13% in the median and were mostly too high, most of all in the magnets Fe and FeSn, at 1.7 and 2.6 times the measured."}, "notes": ["BoltzTraP2 interpolated the bands from 108 irreducible k-points. The sums over the Fermi surface are at 300 K, without spin–orbit coupling. The plasma frequency is Drude's, unscreened. All electrons are taken to have one mean free path λ, which isn't calculated. Correlations that make electrons heavier are left out.", "The remaining notes are on the crystal's structure and ground state.", "Pr is calculated as trivalent, with its 4f electrons held in the core, so their moment and levels are left out. Its PAW file is pslibrary's, regenerated with an added f projector that was set by agreement with VASP.", "The ground state's values with spin–orbit coupling are our DFT code's without it, plus the changes that VASP finds in r²SCAN, since our DFT code can't add it with our PAW files that hold 4f electrons in the core."], "caution": "The crystal's structure or ground state is in some doubt; see the notes after the results.", "values": {"plasma_frequency_eV": 3.07, "rms_fermi_velocity_1e5_m_per_s": 4.3, "resistivity_times_mean_free_path_1e-16_ohm_m2": 23.6, "lowest_plasma_frequency_eV": 2.22, "highest_plasma_frequency_eV": 4.3, "resistivity_times_mean_free_path_along_best_axis_1e-16_ohm_m2": 12.6, "resistivity_times_mean_free_path_along_worst_axis_1e-16_ohm_m2": 41.9}, "structure": {"cell": {"a": 7.801, "c": 4.226}, "sites": [["Pr", "3f", 0.411, 0, 0], ["Au", "1a", 0, 0, 0], ["Au", "2d", "1/3", "2/3", 0.5], ["In", "3g", 0.7503, 0, 0.5]], "relaxed_in": "r²SCAN", "starting_structure": "a measured one from the Crystallography Open Database"}, "ground_state": {"method": "r²SCAN", "program": "our DFT code", "energy_above_hull_meV_per_atom": 0, "magnetic_order_without_4f_moments": "none"}, "notes_on_the_results": {"notes": ["The plasma frequency is 2.22 eV in the ab plane and 4.30 along c, with a root mean square of 3.07. On their own k-mesh, these sums have 0.48 states per eV and atom at the Fermi level.", "The resistivity times λ is 41.9 × 10⁻¹⁶ Ω m² in the ab plane and 12.6 along c, with a harmonic mean of 23.6.", "The remaining notes are on the crystal's structure and ground state.", "Learned potentials relaxed some other structures of this formula and put them higher, and DFT didn't calculate them, so one may still be lower."]}, "run_times": {"this_property": ["Our DFT code, r²SCAN single point with band energies (9 atoms, 225 k-points, bands at 42 k-points): 23 s on 4 vCPUs (AMD EPYC).", "Our DFT code, r²SCAN single point with band energies, 2 runs (9 atoms, 225 k-points): 13 s (bands at 108 k-points) and 26 s (bands at 320 k-points) on 16 vCPUs (AMD EPYC).", "BoltzTraP2, band interpolation and Boltzmann transport, 2 runs (9 atoms, 6 bands): 7 s (108 irreducible k-points) and 8 s (42 irreducible k-points) on 4 vCPUs (AMD EPYC).", "Together these used 13 vCPU-minutes."]}}